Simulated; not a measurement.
{"formula": "V2O5", "space_group": "Cc", "property": "surface energy and band edges", "of": {"face": "(1 1 1)", "terminations": ["O, with V at 1.69 Å beneath it as cut", "O, with O at 0.16 Å and O at 0.81 Å beneath it as cut"]}, "method": {"name": "r²SCAN on a slab", "program": "dft"}, "notes": ["The cut isn't flat, but goes round some atoms.", "The cut breaks 3.7 V–O (1.86 to 1.92 Å) bonds per nm², for the two new faces together.", "The slab's two sides differ, so its energy and stress are their means, and any pair of numbers is in the order of the terminations.", "The slab is bare and stoichiometric. A learned potential (PET-OMat) chose its cut.", "The remaining notes are on the crystal's structure and ground state.", "The gap in r²SCAN is typically 20 to 30% too narrow, by our tests."], "caution": "Some of these results are doubtful; see the notes after them.", "structure": {"cell": {"a": 7.603, "b": 7.31, "c": 7.568, "beta": 116.41}, "sites": [["V", "4a", 0, 0.1266, 0], ["V", "4a", 0.2024, 0.2708, 0.7061], ["O", "4a", 0.1191, 0.2632, 0.9038], ["O", "4a", 0.1623, -0.0197, 0.1732], ["O", "4a", 0.3306, 0.5039, 0.3222], ["O", "4a", 0.3906, 0.245, 0.6119], ["O", "4a", 0.5167, 0.1575, 0.0203]], "relaxed_in": "r²SCAN", "starting_structure": "a calculated one from the Open Quantum Materials Database", "slab": {"atoms": 70, "thickness_A": 17.5, "surface_cell": {"a": 5.27, "b": 10.52, "gamma": 104.5}}}, "values": {"mean_surface_energy_J_per_m2": null, "ionisation_energy_eV": null, "electron_affinity_eV": null}, "ground_state": {"method": "r²SCAN", "program": "dft", "energy_above_hull_meV_per_atom": 15, "magnetic_order": "none"}, "notes_on_the_results": {"notes": ["As cut, the slab has an electric field inside, from a polar cut or from charge that passes between its sides, and it wasn't relaxed. Another termination of this face needn't have one. Such a field tilts a slab's levels, and makes its energy depend on its thickness. So its figures are unreliable, and none is given as a value.", "The remaining notes are on the crystal's structure and ground state.", "The crystal lies 15 meV per atom above another structure of this formula, one from our own calculations in space group P4/n."], "on_the_method": {"known_error": "None applies, since it gives no value."}}, "run_times": {"this_property": ["The learned potential PET-OMat, first guess at the structure, which DFT may not use (14 atoms): 14 s on 4 vCPUs (AMD EPYC).", "The learned potential PET-OMat, screening and relaxations of candidate slabs, 2 runs (at most 128 atoms): 6.7 min (1 face) and 21 min (13 faces) on 16 vCPUs (AMD EPYC).", "r²SCAN single point, 8 runs: from 36 s (70 atoms, 8 k-points, cell with vacuum) to 4.8 min (70 atoms, 88 k-points, cell with vacuum) on 16 vCPUs (AMD EPYC), summing to 18 min.", "r²SCAN single point, 2 runs (14 atoms): 16 s (60 k-points) and 19 s (56 k-points) on 4 vCPUs (AMD EPYC).", "r²SCAN single point with band energies, 2 runs (14 atoms, bands at 1 k-point): 13 s (45 k-points) and 15 s (63 k-points) on 4 vCPUs (AMD EPYC).", "HSE06 single point with band energies (14 atoms, 63 k-points, bands at 2 k-points): 28 s on 16 vCPUs (AMD EPYC).", "Together these used 12 vCPU-hours.", "These runs were for 3 cuts of its faces together."]}}